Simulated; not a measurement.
{"formula": "CsSBr2", "space_group": "C2", "property": "refractive index and optical absorption", "method": {"name": "r²SCAN+rVV10 by independent particles, moved to HSE06's gap, without excitons, local fields, phonons or spin–orbit coupling", "program": "dft", "known_error": "In our tests on 54 crystals with direct gaps over 1.2 eV, it missed the refractive index measured below the gap by 3% on average, while Abbe numbers were about a quarter too high, and absorption near the edge was often only half the measured."}, "notes": ["Local fields, which are strong in a molecule or a molecular ion, would lower the index most along its bonds, and can halve the birefringence.", "The onsets share the error of HSE06's gap. In our tests on 150 semiconductors to which it gave 1 to 4 eV, HSE06 missed the measured gap by 0.3 eV on average, and was up to about 1 eV too narrow in ionic ones.", "Coordinates of k are in the reciprocal axes of the conventional cell.", "The remaining notes are on the crystal's structure and ground state.", "The gap of a halide in r²SCAN+rVV10 is typically 25 to 35% too narrow, by our tests."], "caution": "Some of these results are doubtful; see the notes after them.", "values": {"refractive_index_at_long_wavelengths": 1.9, "electronic_permittivity": 3.69, "refractive_index_at_589_nm": 2.07, "refractive_index_at_589_nm_by_polarisation": {"at 25° from a": 1.71, "along b": 1.89, "at 24° from c": 2.59}, "birefringence_at_long_wavelengths": 0.578, "birefringence_at_589_nm": 0.883, "abbe_number": 5.4, "onset_of_direct_absorption_at_1_per_μm_eV": 2.91, "onset_above_band_gap_eV": 0.0, "onset_of_direct_absorption_at_10_per_μm_eV": 3.01, "direct_absorption_at_589_nm_per_μm": 0, "efficiency_of_an_ideal_solar_cell_0.5_μm_thick_by_direct_absorption_percent": 5.6}, "structure": {"cell": {"a": 7.05, "b": 7.218, "c": 13.173, "beta": 91.2}, "sites": [["Cs", "4c", 0.2409, 0, 0.3517], ["S", "4c", 0.1302, 0.6514, 0.978], ["Br", "4c", 0.1681, 0.8492, 0.8416], ["Br", "4c", 0.2422, 0.5095, 0.3775]], "relaxed_in": "r²SCAN+rVV10", "starting_structure": "a calculated one from the Alexandria database"}, "ground_state": {"method": "r²SCAN+rVV10", "program": "dft", "energy_above_hull_meV_per_atom": 67, "magnetic_order": "none"}, "notes_on_the_results": {"notes": ["Every transition is moved up by 0.69 eV, which makes the least direct gap 2.91 eV, as in HSE06. That is also its band gap.", "The transition across r²SCAN+rVV10's least direct gap, at the zone-boundary point k = (0, 0, 0.5), is allowed: its Kane energy 2|p|²/m is 1.38 eV, as a mean over polarisations.", "Some polarisation reaches 1 per μm at 2.91 eV, and at 3.34 eV all of them do, a spread of 0.43 eV. The first polarisation lies at 21° from c and the last at 26° from a, 86° apart.", "Up to 10 eV, the mean ε₂, smoothed by 0.1 eV, has 5 peaks, of which the lowest in energy and the most prominent are 6.3 at 3.2 eV, 6.1 at 3.7 eV, 1.3 at 5.5 eV and 3.6 at 9.1 eV.", "The mean indices, the absorption, its onsets and the efficiency are from n and k averaged over the three principal polarisations, whose permittivities are the eigenvalues of the complex tensor. The electronic permittivity is the mean of those eigenvalues in the static limit, and so needn't be the mean index squared.", "Sunlight (AM1.5G) offers 2.4 mA/cm² above the band gap of 2.91 eV, of which a film 500 nm thick on a mirror, with no reflection at its front, absorbs 2.3. With only the radiative loss of a perfect absorber with that gap, a film's efficiency would be 5.6%.", "Spin–orbit coupling, which is left out, narrows the band gap by 0.05 eV, and may move the onsets by as much.", "The remaining notes are on the crystal's structure and ground state.", "The crystal's relaxation began in space group P1 with 8 atoms in the primitive cell, and ended within 0.03 Å of the higher symmetry of space group C2."]}, "run_times": {"this_property": ["HSE06 single point with band energies (8 atoms, 36 k-points, bands at 5 k-points): 20 s on 16 vCPUs (AMD EPYC).", "r²SCAN+rVV10 single point with independent-particle optics (8 atoms, 60 k-points, 30-point k-mesh for the optics, 85 bands, k·p interpolation between the k-points): 58 s on 4 vCPUs (Intel Xeon).", "r²SCAN+rVV10 single point with independent-particle optics (8 atoms, 60 k-points, 1 k-point for the optics, 19 empty bands): 72 s on 4 vCPUs (Intel Xeon).", "Together these used 14 vCPU-minutes."]}}